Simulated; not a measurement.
{"formula": "MgPd2P", "space_group": "Pnma", "property": "orbital make-up of the electronic states", "method": {"name": "r²SCAN, with Löwdin's projections of the states", "program": "our DFT code", "known_error": "In our tests on 61 crystals, our DFT code and VASP agreed within 0.05 eV on a centre and 1 point on a share nine times in ten, but another choice of orbitals often changes a share by 10 to 60% of itself, and typically moves a centre by 0.1 eV, or by 0.3 for an early metal's d and 0.7 for a metal's p."}, "notes": ["Our DFT code projects the states on free atoms' orbitals, made orthogonal by Löwdin's method, and our own script averages over energy, so counts and shares are approximate.", "A shell's centre is the mean energy of the middle 80% of its filled states, over all its element's atoms, and its marks are the means around their 10% and 90% points. Its count includes its share of the bonds, so a formally empty shell has one too.", "Energies are from the Fermi level, and states are counted down to −12 eV, or −17 for P 3p. A shell may have gaps between its marks, so its centre is a mean and needn't be a level. Weight in a distant band can pull a mark far out, and the centre too.", "Densities of states are of both spins, and are converged to about 5%, except beside narrow peaks and in dips. Those at the Fermi level are averaged over about 0.1 eV, so beside a steep edge they take in its tail.", "The rest of the states lies in shells that aren't named, such as most elements' outer s, or in no orbital, as between the atoms. Most metals' empty p shells aren't projected on, so their neighbours' counts and shares take in part of that weight."], "structure": {"cell": {"a": 6.653, "b": 6.907, "c": 5.383}, "sites": [["Mg", "4c", 0.0099, 0.25, 0.1196], ["Pd", "8d", 0.1841, 0.0475, 0.6098], ["P", "4c", 0.3698, 0.25, 0.8934]], "relaxed_in": "r²SCAN", "starting_structure": "a calculated one from the Alexandria database"}, "values": {"filled_shells": {"Pd 4d": {"electrons_per_atom": 9.3, "centre_eV": -3.62, "lower_mark_eV": -5.8, "upper_mark_eV": -1.8}, "P 3p": {"electrons_per_atom": 3.9, "centre_eV": -4.82, "lower_mark_eV": -7.0, "upper_mark_eV": -0.9}}, "states_at_the_fermi_level_per_eV_per_atom": 0.26, "mean_states_per_eV_per_atom_in_ranges_from_the_fermi_level": {"−1.5 to 0 eV": 0.4, "−0.3 to 0 eV": 0.32, "0 to 0.3 eV": 0.27, "0 to 1.5 eV": 0.23}, "shares_at_the_fermi_level_percent": {"Pd 4d": 40, "P 3p": 34, "the rest": 26}, "states_at_the_fermi_level_per_eV_per_atom_of_its_element": {"Pd 4d": 0.21, "P 3p": 0.35}}, "ground_state": {"method": "r²SCAN", "program": "our DFT code", "energy_above_hull_meV_per_atom": 4, "magnetic_order": "none"}, "notes_on_the_results": {"notes": ["Within 1.5 eV of the Fermi level the density of states, per eV and atom and averaged over about 0.1 eV, is highest (0.49) at −1.45 eV. Within 1.5 eV of the Fermi level it is lowest (0.17) at +1.25 eV."]}, "run_times": {"this_property": ["Our DFT code, r²SCAN single point with density of states (16 atoms, 210 k-points, 1,200-point k-mesh for the density of states): 37 s on 16 vCPUs (AMD EPYC)."]}}